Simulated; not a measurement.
{"formula": "CoIn2O4", "space_group": "Fd-3m", "property": "relaxed structure and formation energy", "method": {"name": "r²SCAN+U (U = 2.3 eV on Co)", "program": "dft", "known_error": "On oxides and halides with a U in our tests, it missed measured formation enthalpies by 0.03 eV per atom and volumes by 1% on average. Its competing phases and elements may have used any of our builds. Put on one zero, their energies agreed within 0.13 meV per atom in nine of ten, but about one magnetic run in fifty ended in another state."}, "notes": ["A learned potential took the relaxation's first steps, and DFT finished it. No distortion of lower symmetry was looked for, except any that an order of spins or orbitals brings, so the crystal may be unstable against one.", "The hull is built from a list of measured and predicted phases of these elements, in the same method. Most of those were relaxed by a learned potential and then loosely by DFT, which in a few left the potential's cell as it was.", "The energies of the metals with a U, and of O₂, F₂ and Cl₂, each have a shift that is fitted to measured formation enthalpies.", "The formation energy is relative to Co's fitted energy, tetragonal In and O₂'s fitted energy.", "Our list of phases has no other structure of this formula, so none was compared.", "Its gap is called direct or indirect in the zone of the magnetic cell, which is twice as large as the crystal's primitive cell and folds its bands.", "In our tests on oxides, the gap in r²SCAN with a U missed measured ones by 0.5 eV on average, and was about as often too wide as too narrow.", "r²SCAN+U can choose the wrong magnetic order, or give one to a crystal that really has none."], "caution": "Some of these results are doubtful; see the notes after them.", "structure": {"origin_choice": 2, "cell": {"a": 8.949}, "sites": [["Co", "8a", 0.125, 0.125, 0.125], ["In", "16d", 0.5, 0.5, 0.5], ["O", "32e", 0.2566, 0.2566, 0.2566]], "relaxed_in": "r²SCAN+U (U = 2.3 eV on Co)", "before_relaxation": {"source": "a calculated one from the Open Quantum Materials Database", "space_group": "Fd-3m", "origin_choice": 2, "cell": {"a": 8.981}, "sites": [["Co", "8a", 0.125, 0.125, 0.125], ["In", "16d", 0.5, 0.5, 0.5], ["O", "32e", 0.2559, 0.2559, 0.2559]]}}, "values": {"formation_energy_eV_per_atom": -1.708, "energy_above_hull_meV_per_atom": 30, "band_gap_eV": 1.62, "gap_is_direct": true, "least_direct_gap_eV": 1.62, "density_g_per_cm3": 6.53, "volume_Å3_per_atom": 12.8, "magnetic_order": "antiferromagnetic", "kind_of_order_is_decided_in_this_method": true, "net_moment_μB_per_formula_unit": 0.0, "dimensions_of_bonding": 3, "is_polar": false, "nearest_neighbours_Å": {"Co–O": 2.04, "In–O": 2.18}, "neighbours": {"Co": "4 O at 2.04 Å [CoO₄ tetrahedron]", "In": "6 O at 2.18 Å [InO₆ octahedron, angles 87 to 93°]", "O": "1 Co at 2.04 Å and 3 In at 2.18 Å"}, "shortest_distances_of_other_pairs_Å": {"In–In": 3.16, "Co–In": 3.71, "Co–Co": 3.88}, "lowest_mixture_of_other_formulas": [{"formula": "In2O3", "space_group": "Ia-3", "share_of_atoms": 0.714, "formation_energy_eV_per_atom": -1.94, "structure_is_from": "the Materials Project"}, {"formula": "CoO", "space_group": "P6_3mc", "share_of_atoms": 0.286, "formation_energy_eV_per_atom": -1.233, "structure_is_from": "the Materials Project"}], "energy_above_that_mixture_meV_per_atom": 30}, "notes_on_the_results": {"notes": ["Through its 4 O, Co shares corners with 12 In. Through its 6 O, In shares edges with 6 In, and corners with 6 Co.", "The CoO in the mixture lies 4 meV per atom below its usual form, which is in space group Fm-3m (COD 1533087).", "The relaxed crystal is itself among the listed phases, one built by analogy.", "Occupations of the d shells' natural orbitals, out of 1 for each spin, with U = 2.3 eV on Co: Co, majority 1.00 × 2, 0.99 × 3 and minority 1.00 × 2, 0.08 × 3.", "The electrons with a U may settle in several states, and this is the lowest that a search found in this cell."]}, "run_times": {"relaxation_and_ground_state": ["The learned potential PET-OMat, first guess at the structure, which DFT may not use (14 atoms): 9 s on 4 vCPUs (AMD EPYC).", "r²SCAN+U single point, 11 runs (spin-polarised): from 11 s (14 atoms, 4×4×4 k-mesh) to 24 s (28 atoms, 32 k-points, light settings) on 4 vCPUs (Intel Xeon), summing to 2.8 min.", "r²SCAN+U single point (28 atoms, 108 k-points, spin-polarised): 12 s on 16 vCPUs (AMD EPYC).", "r²SCAN+U search for the lowest filling of the orbitals, 2 runs (16 k-points, spin-polarised, light settings): 19 s (28 atoms) and 25 s (14 atoms) on 4 vCPUs (Intel Xeon).", "r²SCAN+U relaxation (14 atoms, 4×4×4 k-mesh, spin-polarised, 5 steps): 16 s on 4 vCPUs (Intel Xeon).", "r²SCAN+U single point (14 atoms, 4×4×4 k-mesh, light settings): 4 s on 4 vCPUs (Intel Xeon).", "r²SCAN+U single point with band energies, 2 runs (28 atoms, 108 k-points, spin-polarised): 16 s (bands at 14 k-points) and 20 s (bands at 40 k-points) on 16 vCPUs (AMD EPYC).", "Together these used 29 vCPU-minutes."]}}